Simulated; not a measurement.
{"material": "Cr₃Ge on GaN(10-10)", "family": "contacts to nitride semiconductors", "design": {"semiconductor": "GaN", "face": "(10-10)", "contact": "Cr3Ge"}, "name": "Cr₃Ge on GaN(10-10)", "semiconductor": "GaN", "semiconductor_face": "(10-10)", "contact": "Cr3Ge", "contact_structure": "A15", "contact_space_group": "Pm-3n", "spin": "none, so any magnetic order is left out", "terminating_element": null, "segregated_element": null, "method": "Periodic cells of alternating semiconductor and contact, each with two interfaces and its own orientation of the contact, which takes the strain. The learned potential PET-MAD chose each cell's endings and arrangement. Our DFT code then relaxed all but the semiconductor's middle in r²SCAN (PAW, 480 eV). A barrier joins r²SCAN's Fermi level to the bulk's HSE06 band edges through the electrostatic potential in that middle, with spin–orbit coupling in the valence edge. It and the interface energy are means of the cell's two interfaces. The interface energy is against the bulk semiconductor and the strained contact, whose strain energy is the learned potential's, at the chemical potentials given, which are in the middle of any range that is left free, and against the pure element for any added atoms. That with no reservoir has each cell at the potentials that favour it least, of those that the two crystals allow. A relaxation has settled once its forces are under 0.12 eV/Å and the next step promises under 0.03 eV, or once they are under 0.35 eV/Å and two steps have gained under 0.03 eV.", "check_against_measurements": {"summary": "This method failed its comparison with measurements on such contacts. Against published electron barriers of 13 contacts on GaN and AlN, it was 1.16 eV off (root mean square), though studies of n-type and p-type layers differ by more than that among themselves. Within one study, the difference between two contacts was 1.00 eV off, which is worse than the 0.42 eV of predicting none. AlGaN₂, BN, most compounds and interface energies are unchecked. That comparison came before the search was made to favour stoichiometric faces, and a rerun of most of its cases was still worse than predicting none. The calculated gaps of GaN and AlN are 3.15 and 5.61 eV, against a measured 3.43 (Liu et al., MRS Proceedings) and 6.02 (Physical Review B 82, 075208, 2010). So these values are this method's, and aren't known to be a real contact's.", "properties": {}}, "notes": ["with one cell, the barrier is that of the arrangement found, and another search could give a different one", "every interface is clean and at 0 K; the search lets the outer 3 to 4 Å of each crystal mix, which for a reactive metal can take up most or all of the contact, as that may be only 11 Å thick", "the search is short and can miss the lowest arrangement, and the barriers have no image lowering or band bending", "the k-mesh is shifted to leave out the zone's centre, so states at a band's very edge aren't sampled; a negative barrier means that the Fermi level lies in the band, and its size is rough", "VASP supplied the band edges' small steps from the k-mesh to the true extrema, and the spin–orbit shift", "in choosing the cells, any more or less N than a stoichiometric face has was priced at whichever end of the semiconductor's range of chemical potentials favours it least"], "electron_barrier_eV": 1.1, "hole_barrier_eV": 2.06, "hse06_band_gap_eV": 3.15, "interface_energy_J_per_m2": 2.11, "interface_energy_with_no_reservoir_J_per_m2": 2.29, "values_are": "means over the cells", "cells_without_a_result": 0, "barrier_standard_error_eV": 0.27, "barrier_standard_error_is": "from the 0.27 eV by which such a contact's cells usually scatter", "chemical_potentials_against_the_elements_eV": {"Ga": -0.65, "N": -0.65, "Cr": -0.07, "Ge": -0.22}, "cells": [{"contact_face": "(111)", "contact_strains_percent": [-0.8, -6.7], "area_angstrom2": 33.1, "formula": "Cr31Ga32Ge10N33", "electron_barrier_eV": 1.1, "hole_barrier_eV": 2.06, "interface_energy_J_per_m2": 2.11, "rough_electron_barriers_at_the_semiconductors_upper_and_lower_faces_from_the_field_in_its_middle_eV": [1.0, 1.19], "k_mesh": [6, 6, 1], "largest_force_eV_per_angstrom": 0.063, "relaxation_settled": true, "thickest_mixed_layer_angstrom": 0.1, "contact_atoms": 41, "contact_atoms_over_3.6_angstrom_from_the_semiconductors": 27, "structure_from_the_learned_potential": {"lattice_angstrom": [[3.188, 5.194, 0.0], [-3.188, 5.194, 0.0], [2.868, 0.471, 37.069]], "species": ["Cr", "Cr", "Cr", "Ge", "Cr", "Cr", "Cr", "Ge", "Cr", "Cr", "Ga", "Ga", "N", "N", "N", "N", "Ga", "Ga", "Ga", "Ga", "N", "N", "N", "N", "Ga", "Ga", "Ga", "N", "Ga", "N", "Ga", "N", "Ga", "N", "Ga", "N", "Ga", "N", "Ga", "N", "Ga", "N", "Ga", "N", "Ga", "N", "Ga", "N", "Ga", "N", "Ga", "N", "Ga", "N", "Ga", "N", "Ga", "N", "Ga", "Ga", "N", "N", "N", "N", "Ga", "Ga", "Ga", "N", "Ga", "N", "N", "N", "Ga", "Ga", "Cr", "Cr", "N", "Ge", "Cr", "Cr", "Cr", "Ge", "Cr", "Cr", "Cr", "Ge", "Cr", "Cr", "Cr", "Ge", "Cr", "Cr", "Cr", "Ge", "Cr", "Cr", "Cr", "Ge", "Cr", "Cr", "Cr", "Ge", "Cr", "Cr", "Cr", "Ge"], "cartesian_positions_angstrom": [[-2.281, 5.376, -14.518], [1.67, 4.114, -14.438], [0.821, 8.042, -14.404], [0.018, 2.302, -13.735], [-0.638, 4.591, -13.063], [-0.806, 7.118, -13.045], [1.488, 5.883, -12.906], [0.098, 9.51, -12.491], [1.153, 3.338, -11.774], [-1.375, 2.823, -11.724], [1.6, 5.407, -10.258], [-1.529, 5.202, -10.228], [1.559, 3.343, -10.009], [-1.602, 3.208, -9.959], [0.056, 0.626, -9.247], [-0.011, 5.864, -9.214], [-0.056, 7.796, -9.156], [0.024, 2.56, -9.11], [0.009, 10.373, -7.375], [0.002, 5.194, -7.37], [-0.012, 8.425, -7.334], [0.001, 3.235, -7.321], [1.601, 5.831, -6.463], [-1.593, 5.83, -6.45], [1.587, 7.786, -6.422], [-1.594, 7.785, -6.405], [1.596, 5.198, -4.6], [1.594, 3.243, -4.59], [-1.594, 5.193, -4.596], [-1.596, 3.238, -4.598], [0.0, 2.599, -3.682], [0.0, 0.642, -3.682], [0.0, 7.792, -3.682], [0.0, 5.836, -3.682], [0.0, 0.002, -1.841], [0.0, 8.433, -1.841], [0.0, 5.196, -1.841], [0.0, 3.239, -1.841], [1.594, 2.599, -0.92], [-1.594, 5.836, -0.92], [-1.594, 2.599, -0.92], [1.594, 5.836, -0.92], [-1.594, 5.196, 0.92], [-1.594, 3.239, 0.92], [1.594, 5.196, 0.92], [1.594, 3.239, 0.92], [0.0, 7.792, 1.841], [0.0, 5.836, 1.841], [0.0, 2.599, 1.841], [0.0, 0.642, 1.841], [0.0, 5.196, 3.682], [0.0, 3.239, 3.682], [0.0, 0.002, 3.682], [0.0, 8.433, 3.682], [-1.589, 2.6, 4.593], [1.59, 5.838, 4.602], [1.593, 2.601, 4.593], [-1.595, 5.839, 4.599], [-1.6, 5.194, 6.419], [1.582, 5.195, 6.424], [1.601, 3.239, 6.449], [-1.575, 3.239, 6.45], [-0.009, 0.658, 7.326], [-0.018, 5.825, 7.36], [0.018, 7.781, 7.336], [0.017, 2.61, 7.383], [-0.04, 10.379, 9.115], [0.049, 8.445, 9.159], [-0.053, 5.193, 9.194], [0.067, 3.25, 9.28], [1.559, 5.884, 10.01], [-1.682, 5.823, 10.094], [-1.48, 7.79, 10.154], [-1.567, 2.725, 10.222], [1.587, 5.869, 11.818], [-2.276, 5.397, 11.86], [-0.621, 7.973, 11.932], [-0.191, 4.318, 12.547], [1.119, 7.95, 12.811], [-1.177, 6.671, 13.152], [2.229, 4.099, 13.167], [-0.326, 1.177, 13.854], [-1.841, 4.51, 14.518], [0.503, 5.785, 14.529], [0.586, 3.286, 14.638], [-0.237, 7.982, 15.186], [-1.062, 2.376, 15.906], [-1.882, 6.252, 15.86], [2.125, 4.994, 15.88], [-0.271, 4.554, 16.592], [0.526, 9.282, 17.224], [1.36, 2.814, 17.237], [0.53, 6.737, 17.247], [-0.264, 1.087, 17.908], [-1.073, 5.84, 18.584], [1.31, 4.554, 18.588], [-1.073, 3.271, 18.596], [-0.266, 8.025, 19.272], [0.532, 2.379, 19.924], [1.356, 6.298, 19.934], [-2.66, 5.019, 19.949], [-0.265, 4.562, 20.594], [2.131, 4.12, 21.3], [1.307, 8.044, 21.312], [-1.067, 6.746, 21.288], [-0.243, 1.133, 21.966]]}, "structure_relaxed_in_r2scan": {"lattice_angstrom": [[3.188, 5.194, 0.0], [-3.188, 5.194, 0.0], [2.885, 0.492, 37.088]], "species": ["Cr", "Cr", "Cr", "Ge", "Cr", "Cr", "Cr", "Ge", "Cr", "Cr", "Ga", "Ga", "N", "N", "N", "N", "Ga", "Ga", "Ga", "Ga", "N", "N", "N", "N", "Ga", "Ga", "Ga", "N", "Ga", "N", "Ga", "N", "Ga", "N", "Ga", "N", "Ga", "N", "Ga", "N", "Ga", "N", "Ga", "N", "Ga", "N", "Ga", "N", "Ga", "N", "Ga", "N", "Ga", "N", "Ga", "N", "Ga", "N", "Ga", "Ga", "N", "N", "N", "N", "Ga", "Ga", "Ga", "N", "Ga", "N", "N", "N", "Ga", "Ga", "Cr", "Cr", "N", "Ge", "Cr", "Cr", "Cr", "Ge", "Cr", "Cr", "Cr", "Ge", "Cr", "Cr", "Cr", "Ge", "Cr", "Cr", "Cr", "Ge", "Cr", "Cr", "Cr", "Ge", "Cr", "Cr", "Cr", "Ge", "Cr", "Cr", "Cr", "Ge"], "cartesian_positions_angstrom": [[-2.303, 5.388, -14.532], [1.632, 4.12, -14.431], [0.798, 8.015, -14.413], [0.005, 2.3, -13.69], [-0.672, 4.596, -13.039], [-0.814, 7.105, -13.079], [1.44, 5.909, -12.87], [0.072, 9.498, -12.523], [1.122, 3.423, -11.776], [-1.405, 2.838, -11.712], [1.615, 5.453, -10.263], [-1.496, 5.21, -10.269], [1.555, 3.357, -10.008], [-1.604, 3.227, -9.927], [0.078, 0.64, -9.253], [0.001, 5.881, -9.202], [-0.062, 7.812, -9.149], [0.027, 2.577, -9.119], [0.018, 10.384, -7.393], [0.007, 5.2, -7.379], [-0.011, 8.439, -7.317], [0.006, 3.243, -7.309], [1.608, 5.838, -6.46], [-1.588, 5.835, -6.443], [1.59, 7.792, -6.427], [-1.593, 7.79, -6.406], [1.597, 5.2, -4.611], [1.594, 3.245, -4.58], [-1.594, 5.193, -4.605], [-1.595, 3.238, -4.59], [0.0, 2.599, -3.682], [0.0, 0.642, -3.682], [0.0, 7.792, -3.682], [0.0, 5.836, -3.682], [0.0, 0.002, -1.841], [0.0, 8.433, -1.841], [0.0, 5.196, -1.841], [0.0, 3.239, -1.841], [1.594, 2.599, -0.92], [-1.594, 5.836, -0.92], [-1.594, 2.599, -0.92], [1.594, 5.836, -0.92], [-1.594, 5.196, 0.92], [-1.594, 3.239, 0.92], [1.594, 5.196, 0.92], [1.594, 3.239, 0.92], [0.0, 7.792, 1.841], [0.0, 5.836, 1.841], [0.0, 2.599, 1.841], [0.0, 0.642, 1.841], [0.0, 5.196, 3.682], [0.0, 3.239, 3.682], [0.0, 0.002, 3.682], [0.0, 8.433, 3.682], [-1.589, 2.598, 4.6], [1.59, 5.836, 4.594], [1.593, 2.599, 4.602], [-1.595, 5.838, 4.591], [-1.602, 5.192, 6.423], [1.581, 5.192, 6.428], [1.601, 3.237, 6.444], [-1.576, 3.237, 6.441], [-0.01, 0.658, 7.315], [-0.019, 5.821, 7.353], [0.019, 7.776, 7.342], [0.013, 2.608, 7.389], [-0.058, 10.374, 9.12], [0.049, 8.441, 9.146], [-0.052, 5.185, 9.203], [0.06, 3.246, 9.265], [1.557, 5.876, 10.005], [-1.693, 5.818, 10.096], [-1.483, 7.788, 10.144], [-1.573, 2.706, 10.239], [1.551, 5.849, 11.85], [-2.28, 5.383, 11.853], [-0.654, 7.99, 11.903], [-0.214, 4.327, 12.552], [1.106, 7.941, 12.845], [-1.165, 6.688, 13.16], [2.201, 4.126, 13.176], [-0.323, 1.183, 13.837], [-1.843, 4.512, 14.499], [0.49, 5.812, 14.531], [0.574, 3.274, 14.633], [-0.241, 7.999, 15.181], [-1.058, 2.373, 15.908], [-1.88, 6.258, 15.86], [2.139, 5.009, 15.891], [-0.267, 4.558, 16.576], [0.534, 9.301, 17.218], [1.356, 2.82, 17.234], [0.526, 6.736, 17.251], [-0.258, 1.094, 17.92], [-1.064, 5.852, 18.589], [1.313, 4.565, 18.596], [-1.063, 3.278, 18.608], [-0.26, 8.036, 19.275], [0.529, 2.404, 19.939], [1.354, 6.313, 19.948], [-2.657, 5.024, 19.97], [-0.268, 4.582, 20.62], [2.135, 4.125, 21.306], [1.309, 8.069, 21.333], [-1.058, 6.773, 21.318], [-0.247, 1.136, 21.983]]}}], "notes_on_the_results": {"notes": ["the search could add or remove atoms at the chemical potentials given, as if from a reservoir, and the interface energy includes what that gained; had the two crystals been their only source, with pure elements left over, the same cells would give 2.29 J/m², or less if those elements reacted in turn"]}, "run_times": ["structure search with the learned potential PET-MAD (106 atoms): 590 s on 16 vCPUs (AMD EPYC).", "r²SCAN relaxation in our DFT code (106 atoms): 332 s on 16 vCPUs (AMD EPYC).", "r²SCAN single point in our DFT code (106 atoms): 417 s on 16 vCPUs (AMD EPYC)."]}